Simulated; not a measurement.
{"step": "H in the O vacancy + H on a nearby anion → the vacancy + H₂, in a cell of charge +2", "site": "a vacancy of O", "place": "0.7 Å into the orthorhombic HfO₂ from interface 1, orthorhombic HfO₂(100) under amorphous SiO₂", "stack": "orthorhombic HfO₂(100) on amorphous SiO₂", "series": ["the reactions of one O vacancy (at O137, a vacancy of O) in a stack of orthorhombic HfO₂(100) on amorphous SiO₂, by the reagent", "H in the O vacancy + H on a nearby anion → the vacancy + H₂, in a cell of charge +2, at the vacancy that O137 leaves in a stack of orthorhombic HfO₂(100) on amorphous SiO₂, and in stacks of the same bonding, by the share of Zr among Hf and Zr"], "model": "The clean cell has 261 atoms and is 11.3 × 11.3 Å in the plane. It repeats 13 Å of orthorhombic HfO₂ and 13 Å of amorphous SiO₂, with no vacuum. The periodic stack has 13 Å of orthorhombic HfO₂(100), at its own lattice, and 13 Å of amorphous SiO₂, with two abrupt interfaces and no hydrogen. The crystal's longest axis is normal to the interfaces, so it is polarised along them, and not across them. The glass was melted and quenched between the crystal's faces, with springs to keep the crystal whole, on the learned potential NEP89, and then annealed on the learned potential PET-MAD, while a restraint kept the layers from polarising along the normal. This one was chosen from 8 that r²SCAN relaxed, by their energies, gaps, built-in fields and odd coordinations. r²SCAN aged it by keeping whichever of 210 local disturbances lowered it, and relaxed its atoms and its period. It is one model of many possible local structures.", "method": "Plane-wave PAW DFT in our DFT code, with waves that fade out about a cutoff of 510 eV and end at 561, the one k-point (¼, ¼, ¼) and 0.01 eV of Gaussian smearing. A model of springs sketched routes for this step, with its possible partners and the sides from which they meet. A learned potential followed those, and proposed 4 routes. The meta-GGA r²SCAN took a single point at each one's top, and relaxed the ends of each, with all atoms free in a fixed lattice. It ran a climbing-image nudged elastic band of five inner images on 1 of them. The screened hybrid HSE06 then relaxed that route's ends and band again. The values in the double range-separated hybrid HISS are single points on HSE06's structures. A charge's periodic images are removed by this study's own solution of Komsa and Pasquarello's model for layered dielectrics. A band edge is the bulk's in the same functional, lined up by the potential in its layer. Every functional's start, top and end were solved with a search for lower electronic states. This is one step at one site of one model, and another mechanism can be lower. The energies have no vibrations, tunnelling or temperature.", "known_errors": "Against 10 measured activation energies of H₂'s reaction with dangling bonds and of the H's loss, with zero-point terms, HSE06 was 0.35 eV off on average (16% of their size). That missed our marks, but beat predicting no change between like cases. The others' mean misses were: HISS 0.36 eV (17%), r²SCAN 0.39 eV (18%). At the Si and Ge of a channel, its barriers counted from H₂ in the gas were on average 0.33 eV too low (21%), and its energies to free an H atom 0.48 eV too high (18%). Some of the measured barriers count from H₂ dissolved in the oxide, which could move that first error by 0.1 eV (6%) either way. Those are all in Si, SiGe, SiC or SiO₂, and no other material's, passivant's or step's energy was checked. In 162 cases drawn at random, a wider search from another seed found a top over 0.1 eV lower in r²SCAN for 11, by up to 1.05 eV (65% of its barrier). In 124 cases, VASP's r²SCAN barrier on the same structures differed by 0.01 eV on average (0.9%).", "conventions": "The reaction energy is the end's less the start's. Each is this route's own local minimum, with the reactants or the products side by side, and their lowest form can lie well under it. Atoms keep their numbers in the clean stack, but for added ones and the site's own H, which follow those, and z runs across the layers. Each near atom is given in one periodic image, so a bond may cross the cell's edge. An IAO charge is an atom's charge in our DFT code's intrinsic atomic orbitals. This thin cell's gap is wider than the bulk's, so it can hold a carrier on atoms that it would leave in a thick layer.", "bonds_in_HSE06": {"broken": ["Hf49–H262", "O229–H263"], "formed": ["H262–H263"]}, "barrier_eV": {"HSE06": 1.12, "HISS": 1.25, "r²SCAN": 1.03}, "reverse_barrier_eV": {"HSE06": 0.24, "HISS": 0.28, "r²SCAN": 0.25}, "reaction_energy_eV": {"HSE06": 0.87, "HISS": 0.97, "r²SCAN": 0.78}, "agreement_of_the_functionals": {"spread_of_the_barrier": "0.22 eV, or 20% of HSE06's barrier", "all_give_the_reaction_energy_one_sign": true}, "paths": {"HSE06": {"distance_along_it_angstrom": [0.0, 0.76, 1.48, 2.31, 2.97, 3.42, 3.8], "uncorrected_energy_eV": [0.0, 0.08, 0.32, 0.88, 1.17, 1.0, 0.94], "lengths_angstrom": {"Hf45–H262": [2.02, 2.01, 2.0, 1.99, 2.03, 2.13, 2.17], "Hf49–H262": [2.05, 2.06, 2.11, 2.26, 2.49, 2.56, 2.67], "O229–H263": [0.97, 0.97, 0.98, 1.0, 1.3, 1.75, 1.95], "H262–H263": [3.1, 2.7, 2.13, 1.41, 0.94, 0.78, 0.76]}}, "r²SCAN": {"distance_along_it_angstrom": [0.0, 0.71, 1.4, 2.21, 2.86, 3.53, 3.73], "uncorrected_energy_eV": [0.0, 0.07, 0.31, 0.86, 1.08, 0.85, 0.83], "lengths_angstrom": {"Hf45–H262": [2.02, 2.0, 1.99, 2.0, 2.02, 2.15, 2.17], "Hf49–H262": [2.05, 2.07, 2.12, 2.23, 2.46, 2.64, 2.67], "O229–H263": [0.97, 0.97, 0.99, 1.01, 1.28, 1.88, 1.96], "H262–H263": [3.09, 2.7, 2.14, 1.43, 0.95, 0.77, 0.76]}}}, "hydrogen's_vibrations_in_r²SCAN": {"moving_atoms_with_all_others_held": ["H262", "H263"], "harmonic_modes_per_cm": {"start": [481, 885, 995, 1023, 1405, 3571], "top": ["430i", 626, 865, 1372, 1630, 1971], "end": [321, 526, 717, 869, 1047, 4026]}, "zero_point_energy_to_add_eV": {"barrier": {"H": -0.118, "D": -0.083}, "reverse_barrier": {"H": -0.065, "D": -0.046}, "reaction_energy": {"H": -0.053, "D": -0.037}}}, "rates": {"about": "Estimates as (kT/h) exp(−barrier/kT), with any zero-point term above, and with no entropy or tunnelling. They are for atoms that already lie as at that end, so the supply of a reactant isn't in them. A barrier under 0.15 eV has none, nor has a path with no top between its ends, or an end that is held or that lies over a dip. The isotope ratio is from the harmonic partition functions of the modes above. An error of 0.1 eV is a factor of 18 at 125 °C, and of 6 at 400 °C.", "forward at 125 °C": {"log10_per_second": {"HSE06": 0.2, "HISS": -1.4, "r²SCAN": 1.4}, "spread_in_decades": 2.8, "rate_over_that_with_D_for_every_moving_H": 3.1}, "forward at 400 °C": {"log10_per_second": {"HSE06": 5.6, "HISS": 4.7, "r²SCAN": 6.3}, "spread_in_decades": 1.6, "rate_over_that_with_D_for_every_moving_H": 2.2}, "reverse at 125 °C": {"log10_per_second": {"HSE06": 10.7, "HISS": 10.2, "r²SCAN": 10.6}, "spread_in_decades": 0.5, "rate_over_that_with_D_for_every_moving_H": 2.4}, "reverse at 400 °C": {"log10_per_second": {"HSE06": 11.8, "HISS": 11.5, "r²SCAN": 11.8}, "spread_in_decades": 0.3, "rate_over_that_with_D_for_every_moving_H": 2.0}}, "electrons_in_HSE06": {"gap of orthorhombic HfO₂, eV": 6.03, "start": {"iao_charges": {"H262": -0.34, "H263": 0.42, "Hf45": 1.51, "Hf49": 1.59, "O229": -0.79}, "localised orbitals over the valence edge of orthorhombic HfO₂": [{"eV": 5.57, "spin": "both", "filling": 0.0, "largest_shares": {"Hf49": 0.2, "Hf44": 0.1, "Hf33": 0.07, "Hf38": 0.05}}]}, "top": {"iao_charges": {"H262": -0.2, "H263": 0.22, "Hf45": 1.48, "Hf49": 1.64, "O229": -0.83}, "localised orbitals over the valence edge of orthorhombic HfO₂": [{"eV": 5.58, "spin": "both", "filling": 0.0, "largest_shares": {"Hf45": 0.15, "Hf49": 0.14, "Hf44": 0.07, "H262": 0.06}}]}, "end": {"iao_charges": {"H262": 0.02, "H263": 0.07, "Hf45": 1.48, "Hf49": 1.62, "O229": -0.85}, "localised orbitals over the valence edge of orthorhombic HfO₂": [{"eV": 5.63, "spin": "both", "filling": 0.0, "largest_shares": {"Hf45": 0.15, "Hf44": 0.04, "Hf49": 0.04, "Hf34": 0.04}}]}}, "ends_in_HSE06": {"start": [{"atom": "H262", "bonds_angstrom": {"Hf45": 2.022, "Hf49": 2.05}, "bond_angles_degrees": [127.9]}, {"atom": "H263", "bonds_angstrom": {"O229": 0.967}}, {"atom": "Hf45", "bonds_angstrom": {"H262": 2.022, "O100": 2.035, "O117": 2.077, "O127": 2.104, "O134": 2.151, "O101": 2.179, "O225": 2.212}}, {"atom": "Hf49", "bonds_angstrom": {"O126": 2.037, "H262": 2.05, "O115": 2.081, "O132": 2.091, "O106": 2.258, "O205": 2.35, "O229": 2.369, "O250": 2.702}}, {"atom": "O229", "bonds_angstrom": {"H263": 0.967, "Si176": 1.677, "Hf49": 2.369}, "bond_angles_degrees": [107.4, 113.2, 134.6]}], "end": [{"atom": "H262", "bonds_angstrom": {"H263": 0.764, "Hf45": 2.171}, "bond_angles_degrees": [85.9]}, {"atom": "H263", "bonds_angstrom": {"H262": 0.764}}, {"atom": "Hf45", "bonds_angstrom": {"O100": 2.027, "O101": 2.036, "O117": 2.047, "O127": 2.112, "O134": 2.116, "O225": 2.15, "H262": 2.171}}, {"atom": "Hf49", "bonds_angstrom": {"O229": 1.997, "O132": 2.051, "O126": 2.087, "O115": 2.156, "O106": 2.318, "O250": 2.387, "O205": 2.456}}, {"atom": "O229", "bonds_angstrom": {"Si176": 1.615, "Hf49": 1.997}, "bond_angles_degrees": [156.8]}]}, "near_atoms_in_HSE06_angstrom": {"start": {"H263": [0.44, 1.96, 1.27], "H262": [0.03, -0.38, -0.72], "O229": [0.72, 1.04, 1.19], "Si176": [-0.07, 0.01, 2.25], "Hf49": [1.7, 0.79, -0.95], "O244": [-1.59, -0.2, 1.8], "Hf45": [-1.79, -0.11, -1.56], "O225": [-2.15, 1.45, -0.04], "O126": [0.33, 1.99, -1.85], "O138": [0.71, -1.38, 2.14], "O205": [2.7, -1.05, 0.13], "Si177": [-2.86, 0.43, 1.04], "O115": [1.94, -0.66, -2.43], "O196": [1.08, -2.97, -0.19], "Si159": [0.4, -2.73, 1.31], "O100": [-0.65, -0.07, -3.25], "O135": [-1.09, -2.95, 0.78], "O134": [-3.29, -0.65, -0.12], "O127": [-1.77, -2.18, -1.93], "O250": [1.58, 3.31, 0.02], "O256": [-0.11, 0.67, 3.72], "O132": [3.32, 1.52, 0.15], "Hf50": [-0.68, -3.6, -1.15], "O117": [-2.49, 1.54, -2.61], "O105": [0.84, -3.03, -2.73], "O106": [3.09, 1.59, -2.55], "O235": [-1.43, 2.77, 3.01], "Si175": [2.97, 3.0, 0.82], "O101": [-3.56, -0.67, -2.71]}, "top, those over 0.1 Å from the start": {"H263": [0.0, 0.0, 0.0], "H262": [-0.17, -0.58, -0.71], "O229": [0.64, 0.72, 0.87], "Hf49": [1.81, 0.91, -0.9], "Hf45": [-1.93, -0.13, -1.61], "O138": [0.64, -1.48, 2.25], "O135": [-1.11, -3.05, 0.81], "O250": [1.7, 3.2, -0.09], "O256": [-0.01, 0.76, 3.58], "O132": [3.44, 1.5, 0.2]}, "end, those over 0.1 Å from the start": {"H263": [-0.23, -0.46, -0.3], "H262": [-0.13, -0.93, -0.89], "O229": [0.73, 0.76, 0.88], "Si176": [0.01, 0.01, 2.12], "Hf49": [1.8, 0.92, -0.8], "Hf45": [-2.0, -0.13, -1.64], "O225": [-2.15, 1.38, -0.11], "O138": [0.64, -1.48, 2.21], "O205": [2.73, -1.11, 0.21], "O115": [1.88, -0.62, -2.3], "O135": [-1.12, -3.07, 0.81], "O250": [1.73, 3.2, -0.09], "O256": [0.0, 0.75, 3.55], "O132": [3.48, 1.51, 0.21], "Si175": [3.08, 3.0, 0.83]}}, "other_routes_in_r²SCAN": ["Its start relaxed to the end's bonds, or most of the way."], "run_times": ["r²SCAN relaxation in our DFT code (261 atoms): 95 s on 16 vCPUs (AMD EPYC).", "r²SCAN single point with a search for lower states in our DFT code, 4 runs (261 to 262 atoms): 261 to 1,098 s each on 16 vCPUs (AMD EPYC, AMD EPYC 9755, Intel Xeon).", "sketches of the reaction's routes from a model of springs: 5 s on 2 vCPUs (AMD EPYC).", "searches for saddles and their ends with a learned potential, and not DFT (262 atoms): 28 s on one shared H100.", "r²SCAN single point in our DFT code, 4 runs (262 atoms): 66 to 138 s each on 16 vCPUs (AMD EPYC, AMD EPYC 9755, Intel Xeon).", "r²SCAN relaxation of a reaction's end in our DFT code, 8 runs (262 atoms): 118 to 627 s each on 16 vCPUs (AMD EPYC, Intel Xeon, Intel Xeon 6975P-C).", "r²SCAN elastic band in our DFT code (262 atoms): 725 s on 32 vCPUs (AMD EPYC).", "HSE06 relaxation in our DFT code (261 atoms): 481 s on 32 vCPUs (AMD EPYC).", "HSE06 single point with a search for lower states in our DFT code (261 atoms): 63 s on one H200.", "HSE06 relaxation of a reaction's end in our DFT code, 2 runs (262 atoms): 322 to 463 s each on 32 vCPUs (AMD EPYC, Intel Xeon).", "HSE06 elastic band in our DFT code (262 atoms): 3,792 s on 32 vCPUs (AMD EPYC).", "HSE06 single point with a search for lower states in our DFT code, 3 runs (262 atoms): 1,348 to 1,828 s each on 32 vCPUs (AMD EPYC, Intel Xeon).", "HISS single point with a search for lower states in our DFT code, 3 runs (262 atoms): 1,202 to 1,572 s each on 32 vCPUs (AMD EPYC).", "HISS single point with a search for lower states in our DFT code (261 atoms): 75 s on one H200.", "r²SCAN displacements of hydrogen in our DFT code, 3 runs (262 atoms): 476 to 839 s each on 16 vCPUs (AMD EPYC, AMD EPYC 9755)."]}